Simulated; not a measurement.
{"material": "amorphous Ge₄₀Te₄₂Se₁₈", "nominal_atomic_percent": {"Ge": 40.0, "Se": 18.0, "Te": 42.0}, "how_its_cells_were_made": "A learned potential (a NEP) cooled 6 melts of about 100 atoms (starting temperature 1200 K) at 0.7 to 2.1 K/ps, under 0.3 GPa, and another, PET-MAD, annealed them. VASP, in r²SCAN+rVV10 without spin, then relaxed each glass's atoms and volume at 0 K. The melts were cooled under a load, which was chosen to bring six trial glasses near their measured densities. So fast a quench leaves more disorder than a real glass has, and the composition may really crystallise or unmix.", "cell": "Number 5 of 6. One cell's values scatter about the glass's.", "atoms_in_the_cell": {"Ge": 40, "Se": 18, "Te": 42}, "structure": {"method": "A learned potential's quench, last relaxed in r²SCAN+rVV10 by our DFT code.", "cubic_cell_side_angstrom": 14.686, "positions_angstrom": {"Ge": [[5.8, 10.22, 2.56], [2.62, 2.11, 9.85], [5.91, 8.5, 6.33], [11.93, 5.82, 3.76], [0.54, 1.11, 8.8], [5.01, 14.32, 3.89], [13.46, 13.71, 4.56], [13.9, 8.23, 11.85], [9.39, 5.48, 3.2], [5.09, 5.73, 3.58], [14.48, 9.46, 7.91], [9.45, 9.27, 12.38], [2.33, 12.98, 2.32], [10.4, 13.03, 13.52], [4.74, 1.5, 8.71], [12.79, 0.43, 11.13], [1.77, 3.38, 14.54], [6.55, 1.53, 5.63], [5.18, 1.11, 12.16], [13.02, 6.5, 5.97], [11.73, 7.64, 7.84], [4.99, 2.98, 2.04], [11.17, 9.49, 1.89], [2.02, 9.54, 0.02], [8.16, 9.13, 7.35], [10.52, 9.07, 10.03], [9.47, 6.84, 0.14], [13.06, 11.48, 8.68], [2.73, 8.87, 9.42], [3.96, 9.94, 11.37], [5.77, 6.89, 10.26], [12.3, 13.22, 1.6], [3.99, 12.66, 13.29], [13.9, 2.72, 5.16], [10.29, 5.53, 8.24], [8.61, 2.71, 8.17], [2.03, 7.08, 14.44], [13.85, 4.5, 11.58], [3.5, 4.39, 12.85], [1.41, 0.26, 6.6]], "Se": [[6.27, 0.41, 10.16], [0.6, 12.82, 5.85], [5.8, 14.17, 13.8], [14.12, 14.57, 2.41], [5.91, 5.09, 1.42], [1.35, 1.71, 4.73], [1.92, 10.68, 8.14], [3.9, 12.29, 10.93], [2.79, 1.06, 11.98], [12.32, 10.62, 10.78], [3.34, 1.79, 0.86], [14.68, 6.47, 13.41], [9.86, 3.96, 6.47], [4.88, 12.5, 2.02], [6.13, 9.35, 10.49], [4.28, 3.58, 4.24], [3.94, 6.77, 13.06], [9.86, 4.66, 0.86]], "Te": [[12.73, 11.95, 14.04], [12.34, 3.31, 13.44], [8.89, 11.2, 8.92], [9.89, 3.93, 10.3], [10.2, 8.54, 5.85], [12.96, 2.44, 9.39], [3.18, 7.48, 3.45], [8.32, 0.27, 7.25], [14.66, 13.5, 10.04], [10.34, 14.27, 11.22], [8.36, 11.42, 13.4], [8.2, 7.09, 9.02], [10.25, 14.64, 0.89], [11.42, 8.49, 14.04], [7.68, 7.43, 13.05], [3.88, 14.23, 7.15], [7.0, 6.41, 5.19], [1.75, 5.42, 1.72], [13.04, 7.61, 2.2], [14.0, 1.16, 13.33], [1.19, 10.48, 2.25], [11.7, 6.24, 11.3], [14.52, 8.59, 5.44], [4.58, 10.15, 14.1], [6.55, 12.7, 5.47], [0.93, 10.27, 12.46], [8.02, 11.21, 3.72], [8.41, 2.5, 3.9], [10.88, 12.34, 7.41], [0.53, 7.42, 9.55], [6.0, 3.53, 7.57], [2.69, 4.64, 10.32], [1.78, 13.42, 14.37], [5.99, 3.49, 12.76], [4.26, 9.87, 4.86], [4.22, 7.2, 7.92], [8.84, 8.08, 2.35], [14.54, 4.54, 6.91], [12.26, 0.82, 5.98], [11.97, 11.69, 3.7], [13.04, 3.59, 2.89], [6.89, 1.12, 2.07]]}}, "density": {"method": "The volume that VASP's r²SCAN+rVV10 gave after the learned potential's quench.", "known_error": "It was about 4% under the measured density in 32 chalcogenide glasses and films.", "g_per_cm3": 5.08}, "thermal_conductivity": {"method": "Calculated by the harmonic theory of Allen and Feldman, in r²SCAN+rVV10 without spin, by our plane-wave PAW DFT code. That relaxed the cell's atoms again at its volume, to 0.003 eV/Å, and found its force constants by perturbation theory, at 300 eV and Γ. They were interpolated to 4×4×4 wavevectors. The long-ranged forces of the Born charges are left out in this cell, where the filled and empty levels at that k-point, which may be a defect's, lie within 0.5 eV, and the levels there are smeared by 0.05 eV. A mode's diffusivity sums its couplings to the others by the heat flux, and we gave that sum's delta function a Gaussian's standard deviation of 0.33 meV, which is four spacings of the lower half of the modes. The modes have Bose–Einstein statistics, and the structure is frozen at every temperature. Anharmonicity, the long free paths of sound waves, any electrons' heat and a film's interfaces are left out.", "known_error": "It usually reads low, and it failed its check on changes. For about 35 chalcogenide glasses and films at room temperature, it gave a median of about 0.75 of the measured value, and 0.6 to 1.15 for eight in ten. Most bulk selenides read about 0.7, as did Ge₂Sb₂Te₅, the best-measured film, while one laboratory's films and two Te-rich glasses mostly read high. It followed the changes among bulk Ge–Ga–Se glasses, but among like tellurides it did worse than assuming none. Other temperatures are unchecked, and many such glasses soften or crystallise below 600 K.", "at_300_k_w_per_m_k": 0.134, "along_x_y_and_z_at_300_k_w_per_m_k": [0.115, 0.14, 0.146], "by_temperature_w_per_m_k": {"100 K": 0.124, "150 K": 0.13, "200 K": 0.132, "250 K": 0.133, "300 K": 0.134, "400 K": 0.134, "500 K": 0.135, "600 K": 0.135}}, "notes_on_the_results": {"remarks": ["1 of the 6 melts showed Bragg peaks at first, and ended amorphous only when cooled again, faster."]}, "run_times": ["r²SCAN+rVV10 relaxation, perturbation theory and Allen–Feldman sums in our DFT code (100 atoms): 1,211 s on 16 vCPUs (AMD EPYC)."]}